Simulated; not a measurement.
{"formula": "Eu", "space_group": "Cmme", "property": "magnetic ground state among collinear orders", "method": {"name": "r²SCAN", "program": "dft", "known_error": "On compounds whose moments are Eu's in our tests, it told rightly whether a magnet has a net moment or is an antiferromagnet in 40 of 65, gave a net moment to 25 of the 51 antiferromagnets, and gave moments to all 6 that have no magnetic order. Its competing phases and elements may have used one too. Put on one zero, their energies agreed within 0.13 meV per atom in nine of ten, but about one magnetic run in fifty ended in another state."}, "notes": ["The moments are spins alone, and a site's is that within a sphere whose radius is about 0.4 of its atom's shortest bond.", "r²SCAN puts Eu's filled 4f levels too high, which narrows the gap of a compound of divalent Eu or closes it, and its volume can be 5% too small.", "r²SCAN can choose the wrong magnetic order in a metal."], "caution": "Some of these results are doubtful; see the notes after them.", "structure": {"cell": {"a": 4.588, "b": 6.152, "c": 6.132}, "sites": [["Eu", "4g", 0, 0.25, 0.2346]], "relaxed_in": "r²SCAN", "starting_structure": "a measured one from the Crystallography Open Database"}, "values": {"magnetic_order": "antiferromagnetic", "kind_of_order_is_decided_in_this_method": true, "net_moment_μB_per_formula_unit": 0.0, "site_moments_μB": {"Eu": [7.28, -7.28]}, "list_of_orders": [{"order": "the ground state's order (spins opposed in 1/4 of the Eu–Eu pairs at 3.85 Å and 1/3 at 4.45 Å)", "energy_meV_per_magnetic_atom": -39}, {"order": "parallel spins", "energy_meV_per_magnetic_atom": 0}, {"order": "spins opposed in half of the Eu–Eu pairs at 3.85 Å and 2/3 at 4.45 Å", "energy_meV_per_magnetic_atom": 26}, {"order": "spins opposed in half of the Eu–Eu pairs at 3.85 Å and all at 4.45 Å", "energy_meV_per_magnetic_atom": 45}, {"order": "spins opposed in all of the Eu–Eu pairs at 3.85 Å and none at 4.45 Å", "energy_meV_per_magnetic_atom": 70}]}, "measured": ["The measured magnetic order is antiferromagnetic, in a helical pattern, down to 4 K, by neutron diffraction, on filings (Nereson et al., Physical Review, 1964).", "A real order can be non-collinear, or repeat over a longer distance than any of the few arrangements that are calculated."], "ground_state": {"method": "r²SCAN", "program": "dft", "energy_above_hull_meV_per_atom": 0}, "notes_on_the_results": {"notes": ["By their coarse meshes of k-points, the list's energies can be several meV off.", "Its volume ends 8% smaller than in the measured structure from which it began, which is beyond the usual error.", "The crystal's relaxation began in space group Im-3m with 1 atom in the primitive cell, and didn't keep that symmetry.", "Spins are parallel out to 3.84 Å, and opposed in all of the Eu–Eu pairs at 3.98 Å and in none at 4.21 Å. The spins form (001) layers 2.9 to 3.3 Å apart, two up and two down. In the usual cubic axes of the undistorted crystal, they are (110) layers.", "This is the lowest state found from five collinear starts. The list's distances and energies, per Eu, are from rougher runs with fewer k-points, on the structure relaxed from parallel spins. With the two compared states relaxed and with the full k-points, this state lies 56 meV per Eu below parallel spins.", "By our own fit to the orders' energies, the couplings compete. So a non-collinear order, which this search leaves out, is likely to be lower."]}}